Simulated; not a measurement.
{"formula": "KYbAsS4", "space_group": "P2_1/m", "property": "Bader charges", "method": {"name": "r²SCAN+rVV10, with Bader's analysis of the density", "program": "our DFT code", "known_error": "In our tests on over 100 crystals, our DFT code's and VASP's mean charges of an element differed by 0.01 e in the median, and by about 0.3 e at most, in perchlorates, where our DFT code's match a calculation with all the electrons."}, "notes": ["A Bader charge is not an oxidation state: in a salt it's usually smaller, and in an alloy it also counts how the atoms share the space.", "Our own script averages the atoms' charges, and gives any maximum of the density on a bond between two like atoms of a non-metal or metalloid to those atoms.", "The values leave out spin–orbit coupling.", "The remaining notes are on the crystal's structure and ground state.", "r²SCAN binds trivalent Yb too weakly, by about 0.6 eV for each Yb atom beyond its usual error, and divalent YbCl₂ by 0.4, in our tests against measurement.", "r²SCAN puts ytterbium's filled 4f states too high, so the real gap may be much wider than r²SCAN's.", "r²SCAN+rVV10 can choose the wrong magnetic order, or give one to a crystal that really has none."], "caution": "The crystal's structure or ground state is in some doubt; see the notes after the results.", "structure": {"cell": {"a": 6.527, "b": 6.624, "c": 8.507, "beta": 107.67}, "sites": [["K", "2e", 0.2418, 0.25, 0.4383], ["Yb", "2e", 0.2716, 0.25, 0.9473], ["As", "2e", 0.7181, 0.25, 0.8191], ["S", "2e", 0.9224, 0.25, 0.0746], ["S", "2e", 0.9188, 0.25, 0.6562], ["S", "4f", 0.5035, 0.0088, 0.2197]], "relaxed_in": "r²SCAN+rVV10", "starting_structure": "a calculated one from the Open Quantum Materials Database"}, "values": {"mean_charges_e": {"K": 0.85, "Yb": 1.65, "As": 1.12, "S": -0.9}, "mean_basin_volumes_Å3": {"K": 21.4, "Yb": 16.1, "As": 14.0, "S": 30.9}}, "ground_state": {"method": "r²SCAN+rVV10", "program": "our DFT code", "energy_above_hull_meV_per_atom": 53, "magnetic_order": "antiferromagnetic", "kind_of_order_is_decided_in_this_method": false}, "notes_on_the_results": {"notes": ["The remaining notes are on the crystal's structure and ground state.", "The magnetic order is undecided, since the lowest states are too close to rank with confidence. DFT often gives a metal weak moments that the real one lacks, so this one's may not be real.", "Its moment on Yb probably comes from its 4f states lying too high, since divalent Yb has none."]}, "run_times": {"this_property": ["Our DFT code, r²SCAN+rVV10 single point with Bader charges (28 atoms, 144 k-points, spin-polarised): 8.2 min on 16 vCPUs (Intel Xeon)."]}}